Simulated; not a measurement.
{"formula": "Fe4IrGa", "space_group": "P4/mmm", "property": "Mössbauer parameters", "of": {"nucleus": "193Ir"}, "method": {"name": "r²SCAN", "program": "dft", "known_error": "These runs use the DFT code's usual PAW data, as the ground state did."}, "notes": ["The hyperfine field rests on the calculated magnetic order, leaves out its orbital and dipolar parts, which can be as large, and isn't given as a value. It has hardly been tested at this nucleus, and may be several times off.", "Spin–orbit coupling is left out, which can move the gradients at and beside Ir. In our tests it moved some heavy elements' by next to nothing, and Bi's in Bi₂Se₃ by over half.", "The gradients are those of the magnetic state, whose order, uneven filling of the orbitals or slight distortion can give a site a gradient or an asymmetry that the structure's symmetry forbids.", "The remaining notes are on the crystal's structure and ground state.", "r²SCAN puts the magnetic metals Cr, Fe and Co too low in energy beside many of their compounds, so one that has been made can seem unstable, most of all where that element is among its competing phases.", "The magnetic orders were compared without spin–orbit coupling, which is strong on Ir, and can change which is lowest.", "r²SCAN can give a metal moments that are too large, or that the real one lacks, and can choose the wrong order."], "values": {"sites": {"Ir": {"isomer_shift_mm_per_s": 0.14, "quadrupole_splitting_mm_per_s": -0.99, "Vzz_1e21_V_per_m2": -6.44, "asymmetry": 0, "Vzz_axis": "along c (towards a neighbouring Fe)", "contact_hyperfine_field_T": null}}}, "structure": {"cell": {"a": 3.013, "c": 8.319}, "sites": [["Fe", "2g", 0, 0, 0.3374], ["Fe", "2h", 0.5, 0.5, 0.1787], ["Ir", "1a", 0, 0, 0], ["Ga", "1d", 0.5, 0.5, 0.5]], "relaxed_in": "r²SCAN", "starting_structure": "a calculated one from the Alexandria database"}, "ground_state": {"method": "r²SCAN", "program": "dft", "energy_above_hull_meV_per_atom": 79, "magnetic_order": "ferromagnetic"}, "notes_on_the_results": {"notes": ["The parameters are for atoms at rest. Velocities are for the γ ray of 73 keV. The splitting has the sign of eQVzz, for the ground level's tabulated quadrupole moment Q of +751 mb (Stone, IAEA, INDC(NDS)-0833, 2021).", "At Ir the calculation gives a contact hyperfine field of −172.4 T, counted as positive along the crystal's net spin moment.", "By Löwdin's projections in the DFT code, Ir's d orbitals hold 8.12 electrons, and dxy + dx²−y² − (dxz + dyz)/2 − dz² is 0.00, with z along the axis of Vzz. These counts move charge from anions to cations, so they compare only between sites with like neighbours, and to about 0.03 electron. A positive imbalance makes Vzz more positive, but uneven p orbitals, which aren't counted, often outweigh it.", "The isomer shift is against Ir metal, from the density at the nucleus by a straight line that is fitted to the measured shifts of 7 sites. So few sites make the known error itself unsure, and five of them are complex ions, which we calculated in salts of our own choice."]}, "run_times": {"this_property": ["r²SCAN single point with electric field gradients (6 atoms, 5,054 k-points, spin-polarised): 3.8 min on 4 vCPUs (Intel Xeon).", "r²SCAN single point with electric field gradients on a coarser k-mesh as a check (6 atoms, 2,420 k-points, spin-polarised): 90 s on 4 vCPUs (Intel Xeon).", "r²SCAN single point (6 atoms, 1,152 k-points, spin-polarised): 95 s on 4 vCPUs (Intel Xeon).", "Together these used 28 vCPU-minutes."]}}